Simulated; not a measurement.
{"formula": "RuAsP", "space_group": "Pmn2_1", "property": "Seebeck coefficient against doping and temperature", "of": {"carriers": "electrons"}, "method": {"name": "Boltzmann equation at a constant relaxation time, on r²SCAN's bands with spin–orbit coupling", "program": "The DFT code and BoltzTraP2 26.3.1", "known_error": "In our tests on 18 doped crystals with gaps under 1 eV in r²SCAN, it missed 76 measured coefficients by 24 μV/K in the median, and nine in ten by under 100."}, "notes": ["BoltzTraP2 interpolated the bands from 489 k-points that symmetry leaves distinct, and misses further points near the edges by about 4 meV.", "Each mass is that of one parabolic band with as many electrons and the same conductivity or Seebeck coefficient. Those are of the electrons alone, and count the undoped crystal's own among them.", "The values without an axis are for grains of all orientations side by side.", "While one sign of carrier conducts, the coefficient depends on how the relaxation time changes with energy, and not on its length. The second set of values has scattering in proportion to the density of states, which in doped crystals missed measurements by more, nearly always falling short, and sometimes had the wrong sign.", "Doping only moves the Fermi level in the static crystal's bands, which is crude at 10²¹ per cm³. Phonon drag and polarons are left out, and whether the crystal can be so doped or so heated isn't calculated."], "caution": "Some of these results are doubtful; see the notes after them.", "values": {"net_doping_per_cm3": [1e+18, 1e+19, 1e+20, 1e+21], "seebeck_coefficient_microvolt_per_K": {"300 K": [-531, -335, -156, -43], "600 K": [-420, -427, -238, -91], "900 K": [2, -247, -293, -137]}, "seebeck_coefficient_with_scattering_by_density_of_states_microvolt_per_K": {"300 K": [-460, -269, -112, -21], "600 K": [-370, -368, -185, -42], "900 K": [-102, -263, -229, -67]}, "seebeck_coefficient_by_axis_microvolt_per_K": {"a": {"300 K": [-537, -341, -161, -48], "600 K": [-442, -436, -247, -98], "900 K": [-63, -291, -305, -147]}, "b": {"300 K": [-524, -328, -148, -37], "600 K": [-477, -416, -226, -78], "900 K": [-116, -304, -277, -120]}, "c": {"300 K": [-543, -347, -169, -50], "600 K": [-230, -443, -258, -104], "900 K": [250, -59, -308, -150]}}, "conductivity_over_relaxation_time_1e18_per_ohm_m_s": {"300 K": [0.038, 0.38, 3.7, 33], "600 K": [0.047, 0.36, 3.5, 32], "900 K": [0.44, 0.56, 3.4, 31]}, "conductivity_over_relaxation_time_by_axis_1e18_per_ohm_m_s": {"a": {"300 K": [0.038, 0.38, 3.8, 38], "600 K": [0.05, 0.38, 3.8, 38], "900 K": [0.46, 0.6, 3.9, 38]}, "b": {"300 K": [0.06, 0.59, 5.6, 42], "600 K": [0.065, 0.53, 5.1, 40], "900 K": [0.51, 0.71, 4.6, 38]}, "c": {"300 K": [0.015, 0.15, 1.5, 18], "600 K": [0.025, 0.16, 1.7, 18], "900 K": [0.36, 0.35, 1.7, 18]}}, "undoped_seebeck_coefficient_microvolt_per_K": {"300 K": 320, "600 K": 126, "900 K": 39}, "undoped_seebeck_coefficient_with_scattering_by_density_of_states_microvolt_per_K": {"300 K": 573, "600 K": 101, "900 K": -75}, "undoped_seebeck_coefficient_by_axis_microvolt_per_K": {"a": {"300 K": 365, "600 K": 88, "900 K": -27}, "b": {"300 K": -2, "600 K": -41, "900 K": -83}, "c": {"300 K": 738, "600 K": 414, "900 K": 283}}, "undoped_conductivity_over_relaxation_time_1e18_per_ohm_m_s": {"300 K": 3.3e-05, "600 K": 0.032, "900 K": 0.44}, "undoped_conductivity_over_relaxation_time_by_axis_1e18_per_ohm_m_s": {"a": {"300 K": 3.6e-05, "600 K": 0.033, "900 K": 0.45}, "b": {"300 K": 3.8e-05, "600 K": 0.037, "900 K": 0.49}, "c": {"300 K": 2.6e-05, "600 K": 0.026, "900 K": 0.37}}, "undoped_carriers_of_each_sign_per_cm3": {"300 K": 310000000000000.0, "600 K": 3.8e+17, "900 K": 6.5e+18}, "fermi_level_above_the_conduction_band_bottom_eV": {"300 K": [-0.09, -0.03, 0.05, 0.25], "600 K": [-0.23, -0.12, 0.01, 0.24], "900 K": [-0.26, -0.21, -0.05, 0.21]}, "conductivity_mass_in_electron_masses": {"300 K": [0.75, 0.75, 0.77, 0.86], "600 K": [0.79, 0.79, 0.8, 0.87], "900 K": [0.83, 0.83, 0.84, 0.9]}, "seebeck_mass_in_electron_masses": {"300 K": [1.3, 1.3, 1.4, 1.5], "600 K": [1.4, 1.4, 1.4, 1.6], "900 K": [1.5, 1.5, 1.5, 1.8]}, "highest_power_factor_over_relaxation_time_1e10_W_per_m_K2_s": {"300 K": 9.1, "600 K": 27, "900 K": 59}, "doping_at_that_power_factor_per_cm3": {"300 K": 2e+20, "600 K": 1e+21, "900 K": 1e+21}, "seebeck_coefficient_at_that_power_factor_microvolt_per_K": {"300 K": -128, "600 K": -91, "900 K": -137}, "with_a_coefficient_of_at_least_100_microvolt_per_K": {"highest_power_factor_over_relaxation_time_1e10_W_per_m_K2_s": {"600 K": 26}, "doping_at_that_power_factor_per_cm3": {"600 K": 8e+20}, "seebeck_coefficient_at_that_power_factor_microvolt_per_K": {"600 K": -100}}, "gap_of_these_bands_eV": 0.58}, "structure": {"cell": {"a": 2.947, "b": 5.284, "c": 6.049}, "sites": [["Ru", "2a", 0, 0.2332, 0], ["As", "2a", 0, 0.4119, 0.3769], ["P", "2a", 0, 0.0772, 0.6367]], "relaxed_in": "r²SCAN", "starting_structure": "a calculated one from the Open Quantum Materials Database"}, "ground_state": {"method": "r²SCAN", "program": "dft", "energy_above_hull_meV_per_atom": 6, "magnetic_order": "none"}, "notes_on_the_results": {"notes": ["The undoped crystal's own electrons and holes change the coefficient by 10 μV/K or more up to 10¹⁸ per cm³ at 600 K and up to 10¹⁹ at 900 K, and the second set's often at heavier doping and lower temperature too. Those values, of which some even have their sign reversed, hang on the gap, and on giving electrons and holes the same relaxation time. r²SCAN usually makes a gap too narrow. HSE06 gives these bands a gap of 0.98 eV.", "The bands have a gap of 0.58 eV, against a gap of 0.60 eV without spin–orbit coupling.", "Within 0.3 eV of their bottom, the conduction bands have minima at a point near k = (0.23, 0, 0) (2 valleys, in one spin–orbit branch) and at a point near k = (0.24, 0, 0) (2 valleys, in one spin–orbit branch, 0.02 eV higher). Here k is in the reciprocal axes of the conventional cell. Valleys with a barrier of under 15 meV between them count as one. Where the coupling parts the spins, a valley that is named for a point may lie beside it.", "The undoped values hang on the gap, and the coefficient above all on the assumption that electrons and holes have the same relaxation time. At 900 K the two sets disagree even in its sign, so the bands alone don't settle it. At 300 K they hold only for a perfect crystal, since a real one's defects can outnumber so few carriers. At 300 K the coefficient can be tens of μV/K off, since the sums count no state over 18 kT from the Fermi level.", "The highest power factor is sought among the dopings of 10¹⁷ to 10²¹ per cm³ that give the coefficient the carriers' own sign, and leave the Fermi level within 0.5 eV of the gap. At 600 and 900 K it is still rising at one of those limits. At 600 K its coefficient is under 100 μV/K in size, so the carriers' own conduction of heat would leave a poor thermoelectric.", "The remaining notes are on the crystal's structure and ground state.", "At its size, the gap in r²SCAN is typically 20 to 40% too narrow, by our tests, and can be under half the real one."]}, "run_times": {"this_property": ["r²SCAN+SOC single point with band energies, 3 runs (6 atoms, 200 k-points): from 12 s (bands at 84 k-points) to 24 s (bands at 297 k-points) on 16 vCPUs (AMD EPYC), summing to 56 s.", "BoltzTraP2, band interpolation and Boltzmann transport (6 atoms, 12 bands, 489 irreducible k-points): 9 s on 4 vCPUs (AMD EPYC).", "BoltzTraP2, band interpolation and search for valleys (6 atoms, 12 bands, 489 irreducible k-points): 6 s on 4 vCPUs (AMD EPYC).", "Together these used 16 vCPU-minutes."]}}